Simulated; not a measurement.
{"formula": "BaLaCuO2(BO3)", "space_group": "P4bm", "property": "altermagnetism and spin splitting", "method": {"name": "r²SCAN", "program": "dft", "known_error": "Its classing of a given order agreed with a second analysis for all 137 antiferromagnets in our tests, and r²SCAN overstated the largest splitting by 40% in the one metal that we set against photoemission (Yang et al., arXiv:2405.12575)."}, "notes": ["In the calculated order, spins are opposed in all of the Cu–Cu pairs at 3.93 Å and in none at 5.56 Å. The real crystal's pattern can be another.", "A mean splitting is over a k-mesh with points where symmetry allows no splitting, which in our tests made it typically 5% too low, and can hide most of a small one.", "The remaining notes are on the crystal's structure and ground state.", "r²SCAN can choose the wrong magnetic order, or give one to a crystal that really has none."], "caution": "The crystal's structure or ground state is in some doubt; see the notes after the results.", "values": {"is_altermagnet": true, "largest_spin_moment_within_a_sphere_μB": 0.51, "wave_type": "d", "mean_splitting_in_the_top_1_eV_of_filled_states_eV": 0.011, "mean_splitting_in_the_bottom_1_eV_of_empty_states_eV": 0.007, "largest_splitting_in_those_filled_states_eV": 0.044, "is_clearly_below_other_sorts_of_order": false, "best_other_order_less_best_altermagnet_meV_per_magnetic_atom": 0.0}, "structure": {"cell": {"a": 5.564, "c": 7.543}, "sites": [["Ba", "2a", 0, 0, 0], ["La", "2a", 0, 0, 0.495], ["Cu", "2b", 0.5, 0, 0.2656], ["B", "2b", 0.5, 0, 0.7664], ["O", "2b", 0.5, 0, 0.9501], ["O", "4c", 0.1541, 0.6541, 0.6789], ["O", "4c", 0.2518, 0.7518, 0.2838]], "relaxed_in": "r²SCAN", "starting_structure": "a measured one from the Crystallography Open Database"}, "ground_state": {"method": "r²SCAN", "program": "dft", "energy_above_hull_meV_per_atom": 0, "magnetic_order": "antiferromagnetic"}, "notes_on_the_results": {"notes": ["It is an altermagnet, of d-wave type. No translation or inversion takes one spin's atoms to the other's, but a fourfold rotation does. So the two spins' bands are split, with a sign that changes across two surfaces through Γ. Of the orders that were searched, the best that isn't an altermagnet lies within 1 meV per Cu of it, which is too close to rank. That compares the best order of each sort on the structure and k-points of the search's rougher runs, and so leaves out what each gains by relaxing. Some planes of its magnetic atoms lie 7.5 Å apart, and with the spins reversed in every other period across those it would be no altermagnet. With no atom moved, that order lies within 1 meV per Cu of it, which is too close to rank. The energy that is given for the best other order counts that one too.", "The splittings leave out spin–orbit coupling, and are between each band and the same band of the other spin at its k-point. The largest splitting found in the top 1 eV of the filled states is 0.044 eV, between −0.84 and −0.80 eV from the valence top, at a point near k = (0.43, 0.43, 0.4). Bands are paired in order of energy, which understates a splitting where they cross. Here k is in the reciprocal axes of the conventional cell.", "The remaining notes are on the crystal's structure and ground state.", "Without a U, the gap in r²SCAN of a compound with moments on an open d shell can be several times too narrow."]}, "run_times": {"this_property": ["r²SCAN single point (18 atoms, 72 k-points, spin-polarised): 58 s on 4 vCPUs (AMD EPYC).", "r²SCAN single point (36 atoms, 36 k-points, spin-polarised): 62 s on 16 vCPUs (Intel Xeon).", "Together these used 20 vCPU-minutes."]}}